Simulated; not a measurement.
{"formula": "VFeBeAl", "space_group": "F-43m", "property": "orbital make-up of the electronic states", "method": {"name": "r²SCAN, with Löwdin's projections of the states", "program": "our DFT code", "known_error": "In our tests on 61 crystals, our DFT code and VASP agreed within 0.05 eV on a centre and 1 point on a share nine times in ten, but another choice of orbitals often changes a share by 10 to 60% of itself, and typically moves a centre by 0.1 eV, or by 0.3 for an early metal's d and 0.7 for a metal's p."}, "notes": ["Our DFT code projects the states on free atoms' orbitals, made orthogonal by Löwdin's method, and our own script averages over energy, so counts and shares are approximate.", "A shell's centre is the mean energy of the middle 80% of its filled states, over all its element's atoms, and its marks are the means around their 10% and 90% points. Its count includes its share of the bonds, so a formally empty shell has one too.", "Energies are from the valence-band top, and states are counted down to −12 eV, or −17 for V 3d and Al 3p. A shell may have gaps between its marks, so its centre is a mean and needn't be a level. Weight in a distant band can pull a mark far out, and the centre too.", "The shares of the highest filled and the lowest empty state are means over any states that are degenerate with them. Those within 0.3 eV can differ, since a flatter band nearby can outweigh that state.", "The rest of the states lies in shells that aren't named, such as most elements' outer s, or in no orbital, as between the atoms. Most metals' empty p shells aren't projected on, so their neighbours' counts and shares take in part of that weight.", "The remaining notes are on the crystal's structure and ground state.", "r²SCAN puts the magnetic metals Cr, Fe and Co too low in energy beside many of their compounds, so one that has been made can seem unstable, most of all where that element is among its competing phases.", "In an intermetallic compound, boride, carbide or silicide of a transition metal, the gap in r²SCAN can be too wide as well as too narrow."], "values": {"filled_shells": {"V 3d": {"electrons_per_atom": 4.0, "centre_eV": -1.97, "lower_mark_eV": -4.4, "upper_mark_eV": -0.5}, "Fe 3d": {"electrons_per_atom": 7.0, "centre_eV": -1.84, "lower_mark_eV": -3.7, "upper_mark_eV": -0.7}, "Al 3p": {"electrons_per_atom": 2.3, "centre_eV": -3.73, "lower_mark_eV": -6.8, "upper_mark_eV": -0.9}}, "shares_within_0.3_eV_of_the_valence_band_top_percent": {"Fe 3d": 45, "V 3d": 33, "Al 3p": 14, "the rest": 8}, "shares_within_0.3_eV_of_the_conduction_band_bottom_percent": {"V 3d": 80, "Fe 3d": 10, "Al 3p": 2, "the rest": 8}, "shares_of_the_highest_filled_state_percent": {"Fe 3d": 46, "V 3d": 35, "Al 3p": 11, "the rest": 8}, "shares_of_the_lowest_empty_state_percent": {"V 3d": 98, "the rest": 2}}, "structure": {"cell": {"a": 5.618}, "sites": [["V", "4a", 0, 0, 0], ["Fe", "4c", 0.25, 0.25, 0.25], ["Be", "4d", 0.75, 0.75, 0.75], ["Al", "4b", 0.5, 0.5, 0.5]], "relaxed_in": "r²SCAN", "starting_structure": "a calculated one from the Open Quantum Materials Database"}, "ground_state": {"method": "r²SCAN", "program": "our DFT code", "energy_above_hull_meV_per_atom": 57, "magnetic_order": "none"}, "run_times": {"this_property": ["Our DFT code, r²SCAN single point with density of states (4 atoms, 9×9×9 k-mesh, 17×17×17 k-mesh for the density of states): 17 s on 4 vCPUs (Intel Xeon)."]}}